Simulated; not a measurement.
{"formula": "SrZr(PO4)2", "space_group": "P-1", "property": "point defect", "of": {"defect": "Al on Zr's site"}, "method": {"name": "r²SCAN supercell at one k-point, searched from several starting structures in PBEsol, corrected for its size, and set against HSE06's band edges", "program": "VASP 6.6.1, with our DFT code for the band edges and the permittivity, and pydefect 0.10.1 for the correction", "known_error": "Twenty-four acceptors' levels were 0.26 eV from measured ones on average, and mostly too deep, and localised holes were up to 0.8 eV too deep; formation energies were 0.5 eV off for Schottky and Frenkel pairs, nearly all in halides, and a like calculation of neutral oxygen vacancies was 0.8 eV off."}, "notes": ["Charges from +1 to −1 were calculated, in a supercell of 96 atoms whose images lie 10.8 Å apart. There, at one mean-value k-point, away from Γ, VASP relaxed eleven defect structures with PBEsol, and then, with r²SCAN, the best at each charge that the defect held. A relaxation stops, often at its first step in the second functional, once it is predicted to gain under 4 meV more in the first or 8 meV in the second, and that gain is counted. One that runs out of steps may have up to 50 meV left. The size correction (after Kumagai and Oba) uses a static permittivity of 8.6 to 11.8 by axis.", "The remaining notes are on the crystal's structure and ground state.", "The gap in r²SCAN is typically 20 to 30% too narrow, by our tests."], "caution": "Some of these results are doubtful; see the notes after them.", "structure": {"cell": {"a": 5.143, "b": 7.753, "c": 7.911, "alpha": 92.6, "beta": 95.97, "gamma": 90.35}, "sites": [["Sr", "2i", 0.1988, 0.0241, 0.2705], ["Zr", "2i", 0.1614, 0.5268, 0.2224], ["P", "2i", 0.2847, 0.2492, 0.872], ["P", "2i", 0.2995, 0.7098, 0.6251], ["O", "2i", 0.0617, 0.6858, 0.7281], ["O", "2i", 0.0878, 0.2574, 0.7091], ["O", "2i", 0.192, 0.4175, 0.9663], ["O", "2i", 0.2387, 0.0872, 0.961], ["O", "2i", 0.2697, 0.5803, 0.4732], ["O", "2i", 0.3105, 0.8971, 0.5778], ["O", "2i", 0.4301, 0.7266, 0.1679], ["O", "2i", 0.4518, 0.3335, 0.2594]], "relaxed_in": "r²SCAN", "starting_structure": "a calculated one from the Materials Project"}, "values": {"host_band_gap_eV": 6.1, "stable_charges": [0, -1], "further_charges_may_be_stable": true, "transition_levels": [{"charges": "0/-1", "above_valence_band_eV": 1.87, "below_conduction_band_eV": 4.23, "kind": "hole localised at the defect"}], "formation_energy_with_fermi_level_at_valence_band_top_eV": {"0": 1.57, "-1": 3.44}, "formation_energy_with_fermi_level_in_mid_gap_eV": 0.39, "growth_for_these_energies": {"favours_the_defect": "most", "chemical_potentials_from_elements_at_0_K_eV": {"Al": -6.73, "Zr": -9.18}, "in_equilibrium_with": ["O₂ gas at 1000 K and 1 bar", "solid Sr₃(PO₄)₂ from the Materials Project", "solid SrZr₄(PO₄)₆ from the Materials Project", "solid AlPO₄ from the Materials Project", "solid Sr₂P₂O₇ from the Materials Project"]}, "unpaired_electrons": {"0": 1, "-1": 0}, "capture_of_a_carrier": {"charge_before": 0, "captures": "electron", "zero_phonon_line_eV": 4.23, "relaxation_energy_eV": 1.55, "mean_phonon_energy_meV": 77, "huang_rhys_factor": 20.2, "classical_barrier_to_nonradiative_capture_eV": 1.15, "emission_peak_if_radiative_eV": 2.67, "emission_width_at_300_K_eV": 0.86}}, "ground_state": {"method": "r²SCAN", "program": "our DFT code", "energy_above_hull_meV_per_atom": 5, "magnetic_order": "none"}, "notes_on_the_results": {"notes": ["Aligned by the mean electrostatic potential, HSE06's valence-band top lies 0.82 eV below r²SCAN's, and its conduction-band bottom 0.43 eV above r²SCAN's, whose gap is 4.85 eV with the supercell's settings. Unless it is said below, a deep level stays put while those edges move, so its depth changes by that edge's shift.", "At the level (0/−1) the hole is localised on a pair of O that were 2.46 Å apart. Its energy is taken from the orbital that it empties, in the distorted cell with that orbital filled, since r²SCAN would spread it out, and moves with the valence-band top from r²SCAN to HSE06. It isn't known whether the defect can turn positive, since no starting structure put a second hole into the first one's distortion.", "At a charge of −1, it has 6 O at 1.83 to 2.01 Å, where Zr had 7 O at 2.03 to 2.29 Å (of which 1 O is now 3.19 Å away), and lies 0.3 Å off the site. At a charge of 0 the defect has the localised hole. It is shared by two O, which close from 2.46 to 2.26 Å and hold 59% and 33% of its orbital.", "These energies put the crystal 5 meV per atom above its competing phases of other formulas, which is within the functional's error, so it is taken as level with them, which narrows the chemical potentials' range or fixes them.", "At a charge of 0 the defect can capture an electron from the conduction-band bottom, which frees 4.23 eV. The atoms then move, by 3.9 amu^½ Å in mass-weighted distance, and give 1.55 eV to phonons, so the emission peaks at 2.67 eV. Of that relaxation, 0.39 eV is the correction for the cell's size, mostly for the ions' polarisation beyond it. The motion and its forces are only those within the cell. By the forces that set off that motion, the phonons' mean energy is 77 meV, and so the Huang–Rhys factor is 20. That makes the band 0.82 eV wide at half its height in the cold, and 0.86 eV at 300 K. The two states' parabolas cross 1.2 eV up, which is the classical barrier to capture without light. Any error in HSE06's gap passes into these energies. Stiff modes rule the phonons' mean energy, so the Huang–Rhys factor is a lower bound. The electron is taken from its band's edge, though by this method it first traps itself in this crystal, by 0.94 eV, which would lower the zero-phonon line by as much. In our tests in GaN, this method's emission peaks were 0.15 to 0.9 eV too low.", "By this method a hole also traps itself in the perfect crystal, by 1.15 eV, so no more than the rest of its depth binds it to the defect.", "With the Fermi level at the valence-band top, the formation energy is 2.68 eV at a charge of +1. By these runs that charge is never stable, and in a larger cell the defect may not keep it.", "O₂ is taken as no richer than at 1000 K and 1 bar, and all else is at 0 K. With the Fermi level less than 2.66 eV below the conduction-band bottom its energy is below zero, so it would form until it had pushed the Fermi level back.", "Only the nearest neighbours are listed, so longer bonds may be left out. HSE06 often makes so wide a gap too narrow, by a few tenths of an eV or, in the widest, by over 2 eV, so levels may lie further from one edge or both than is given, and one just inside the true gap may be missed. The edges' error also passes into the formation energies of charged states, and of those with a shallow or localised carrier."]}, "run_times": {"this_property": ["Our DFT code, r²SCAN single point (24 atoms, 36 k-points): 18 s on 4 vCPUs (Intel Xeon).", "Our DFT code, HSE06 single point with band energies (24 atoms, 16 k-points, bands at 2 k-points): 95 s on 16 vCPUs (AMD EPYC).", "Our DFT code, r²SCAN single point with band energies (24 atoms, 64 k-points, bands at 4 k-points): 11 s on 16 vCPUs (AMD EPYC).", "Our DFT code, r²SCAN DFPT Γ-point phonons, permittivity and Born charges with their ground state (24 atoms, 36 k-points, further k-points of its own for the field's response): 63 s on 16 vCPUs (AMD EPYC).", "pydefect, finite-size charge corrections, 21 runs: 2 to 4 s each on 4 vCPUs (AMD EPYC), summing to 56 s.", "Its runs, timed or not, include those on the perfect crystal, and any on an element, but not those behind its hull of competing phases."]}}